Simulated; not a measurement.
{"formula": "C28H26Si2", "space_group": "P-1", "property": "band gap under pressure", "method": {"name": "r²SCAN+rVV10, from cells of slightly less and more volume with the shape and atoms relaxed, at 0 K", "program": "dft", "known_error": "In our tests of r²SCAN on nine mostly stiff crystals without moments, the gap's dE/d ln V was on average 1.0 eV from the measured one and its dE/dP 7 meV per GPa, though a soft crystal's error per GPa can be many times that."}, "caution": "The crystal's structure or ground state is in some doubt; see the notes after the results.", "values": {"gap_slope_with_pressure_meV_per_GPa": null, "gap_slope_with_log_volume_eV": null, "least_direct_gap_slope_with_log_volume_eV": null, "hydrostatic_bulk_modulus_GPa": null}, "structure": {"cell": {"a": 6.095, "b": 6.799, "c": 16.07, "alpha": 79.5, "beta": 86.06, "gamma": 61.92}, "sites": [["Si", "2i", 0.0026, 0.3385, 0.355], ["C", "2i", 0.0926, 0.7419, 0.7332], ["C", "2i", 0.1378, 0.5327, 0.3154], ["C", "2i", 0.1662, 0.6755, 0.9898], ["C", "2i", 0.181, 0.7952, 0.7858], ["C", "2i", 0.1886, 0.6511, 0.079], ["C", "2i", 0.2822, 0.5204, 0.5825], ["C", "2i", 0.2374, 0.078, 0.4226], ["C", "2i", 0.2669, 0.7955, 0.9385], ["C", "2i", 0.2807, 0.8559, 0.8464], ["C", "2i", 0.3047, 0.747, 0.1154], ["C", "2i", 0.3868, 0.8929, 0.9756], ["C", "2i", 0.4076, 0.8744, 0.0637], ["C", "2i", 0.4066, 0.9835, 0.8315], ["C", "2i", 0.4724, 0.0108, 0.9112], ["H", "2i", -0.0116, 0.3202, 0.7291], ["H", "2i", 0.0707, 0.6007, 0.9631], ["H", "2i", 0.1105, 0.5547, 0.1198], ["H", "2i", 0.1762, 0.5943, 0.3681], ["H", "2i", 0.2415, 0.4635, 0.5289], ["H", "2i", 0.1778, 0.9472, 0.4361], ["H", "2i", 0.3135, 0.4448, 0.2838], ["H", "2i", 0.3577, 0.6362, 0.5577], ["H", "2i", 0.3167, 0.7266, 0.1836], ["H", "2i", 0.2655, 0.116, 0.4831], ["H", "2i", 0.4277, 0.3734, 0.6215], ["H", "2i", 0.4173, 0.0082, 0.3919], ["H", "2i", 0.4475, 0.0512, 0.7697]], "relaxed_in": "r²SCAN+rVV10", "starting_structure": "a measured one from the Crystallography Open Database"}, "ground_state": {"method": "r²SCAN+rVV10", "program": "dft", "energy_above_hull_meV_per_atom": 190, "band_gap_eV": 1.02, "magnetic_order": "none"}, "notes_on_the_results": {"notes": ["Under pressure the structure rearranges, with atoms moving by up to 0.16 Å, so the numbers that follow may be far off, and don't count as results. With 2% less and more volume (steps of 0.02 in ln V), and the shape and atoms relaxed, the pressure changes by +0.17 and −0.17 GPa, which is a bulk modulus of 8.5 GPa. Each 1% of volume changes a by −0.15%, b by 0.47% and c by 0.43%, and the angles too. The r²SCAN+rVV10 gap changes by −3 meV when squeezed and by −5 meV when stretched. Those make no single slope, as the top of the valence bands moves to another k-point when stretched. The squeezed side alone gives a dE/d ln V of 0.14 eV and the stretched side −0.26, and neither counts as a result. The least direct gap changes by +17 meV when squeezed and by −15 meV when stretched, so its dE/d ln V is −0.82 eV and its dE/dP is 96.2 meV per GPa.", "The remaining notes are on the crystal's structure and ground state.", "The crystal's relaxation moved far from the starting structure.", "Its volume ends 6% smaller than in the measured structure from which it began. The calculation leaves out thermal and zero-point expansion.", "In our tests on crystals of molecules, so narrow a gap in r²SCAN+rVV10 was typically 25 to 40% narrower than HSE06's, which may itself be too narrow."]}, "run_times": {"this_property": ["r²SCAN+rVV10 relaxation in a fixed cell, 11 runs (56 atoms, 72 k-points): from 26 s (1 step) to 2.0 min (9 steps) on 16 vCPUs (Intel Xeon), summing to 14 min.", "r²SCAN+rVV10 single point with band energies, 3 runs (56 atoms, 24 k-points): from 13 s (bands at 54 k-points) to 26 s (bands at 55 k-points) on 16 vCPUs (Intel Xeon), summing to 59 s.", "Together these used 3.9 vCPU-hours."]}}